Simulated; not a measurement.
{"material": "amorphous SiO₂/largely crystalline HfO₂ with an oxide layer of 75% Al and 25% W", "family": "dipole layers between amorphous silica and largely crystalline hafnia", "design": {"dopant": "W", "codopant": "Al", "share": 75}, "added_cations_1e14_per_cm2": {"Al": 5.44, "W": 1.81}, "method": "Learned potentials made this structure. NEP89 quenched the two films, and PET-MAD relaxed them, and then, with every mass set to 25 u, melted the middle of the stack at 5000 K, held it at 3200 K for 4.5 ps, cooled it to 1400 K in 9 ps and then to 100 K, and relaxed it. r²SCAN at 500 eV (PAW, Γ point, dipole correction) then relaxed it for up to 12 steps, towards 0.12 eV/Å. Atoms tagged 0 stayed where the potentials put them, and those tagged 2 moved as one body. The undoped stacks' and crystalline oxides' values were calculated beforehand in the DFT code, with the same PAW files. A threshold shift is the vacuum step of a blank, which is the same stack with a layer of HfO₂, less this stack's.", "check_against_measurements": "This method missed its check: for six elements, differences between mean shifts were 0.32 V off, where 0.25 was allowed and predicting no change gives 0.44. That supports a large change's direction, and not its size. The other quantities are unchecked. Measured with Al alone, in other stacks: +40 mV for each 10¹⁴/cm² (Suarez-Segovia et al., IEEE Electron Device Letters), and +0.12 V for 0.56 nm of its oxide (Zheng et al., IEEE Transactions on Electron Devices, 2022). No measured shift was compared for W.", "limits": "There is no silicon channel, gate metal or fixed charge, and the layer was put at the interface by hand. The potentials have no explicit long-range electrostatics. PET-MAD's energies favour large dipoles more than r²SCAN's do, so it probably exaggerates differences between layers. The slab's free faces can set its gap. The melt's height is fixed by an assumed volume for each oxide, which the added thickness mostly repeats.", "note": "This is one small glass. Its step scatters from glass to glass by 0.6 to 1.2 V, depending on the layer, so only the mean of many is a prediction. A state's shares are as the DFT code divides it among the atoms, and another division would give other shares.", "zero_of_the_shifts": "The blank only adds HfO₂ to HfO₂, which should shift nothing, yet its vacuum step lies 0.26 ± 0.05 V from that of the stack with no layer, for an unknown cause. So the zero of these shifts is unsure by about that much, and those from the blank were mostly more negative than the measured ones.", "threshold_shift_of_all_cells_V": {"mean": 0.065, "standard_error": 0.077, "cells": 125, "mean_from_the_stack_with_no_layer": 0.329}, "r2SCAN": {"vacuum_step_hafnia_less_silica_eV": -2.245, "slab_gap_eV": 2.439, "highest_filled_state_shares": {"O": 0.96, "Si": 0.03, "Hf": 0.0, "Al": 0.01, "W": 0.0}, "lowest_empty_state_shares": {"O": 0.39, "Si": 0.0, "Hf": 0.07, "Al": 0.0, "W": 0.54}, "threshold_shift_V": 1.1, "largest_force_left_eV_per_angstrom": 0.079, "dopants": {"Al": {"effective_coordination_number": 4.45, "oxygen_bond_angstrom": 1.805, "share_of_its_oxygens_on_Si": 0.41, "share_of_its_oxygens_on_Hf": 0.64}, "W": {"effective_coordination_number": 3.8, "oxygen_bond_angstrom": 1.806, "share_of_its_oxygens_on_Si": 0.22, "share_of_its_oxygens_on_Hf": 0.56}}, "Si_O_Si_bridges": 41, "oxygens_on_one_Si": 14, "O_O_bonds": 0}, "structure_from_the_learned_potentials": {"cell_angstrom": [10.5, 10.5, 29.0], "elements": "O O O O O O O O O Si O O Si Si O Si Si Si O O O O O O O Si O O O O O Si O O O O O O O O O O Si Si Si O Si O O O Si O O O Si Si O O Si Si Si O Si O Si Si O O Si O Si Si O Hf O O Hf Hf Hf O O Hf Hf O O O O Hf O O O O Hf Hf Hf Hf Hf O O O O Hf Hf O O O Hf O Hf O O O Hf Hf O O Hf O O Hf O Hf O O O Hf Hf O O O O O O Hf O O O O O O O O O O O O Al Al O O O W O Al O O O O O Al O Al O Al W O O", "tags": "01101110110101000101001000100111001000011100110111111101000100000100111121112212122111121122111111222112222212221121222222121221111122122212111111111111111111111111111", "positions_angstrom": [[2.528, 2.356, 7.813], [4.941, 8.067, 13.269], [9.567, 2.313, 11.769], [9.384, 2.866, 5.54], [2.711, 5.712, 12.686], [10.486, 5.626, 12.927], [0.882, 9.201, 10.027], [5.701, 1.542, 8.198], [5.152, 1.968, 10.741], [1.887, 7.899, 10.031], [9.777, 0.232, 5.809], [3.1, 8.382, 10.936], [1.121, 2.605, 8.586], [0.679, 2.441, 11.554], [4.651, 5.591, 5.27], [5.046, 5.304, 8.424], [5.757, 1.38, 6.585], [9.802, 9.395, 9.809], [10.267, 6.33, 7.625], [2.356, 0.129, 14.773], [6.161, 8.542, 7.927], [0.676, 4.146, 8.43], [5.221, 5.372, 13.467], [8.3, 8.687, 6.258], [2.06, 7.514, 8.411], [2.782, 2.344, 6.194], [4.524, 0.109, 12.472], [6.246, 7.569, 5.484], [6.214, 5.723, 7.392], [9.196, 8.018, 10.364], [1.131, 1.957, 10.072], [8.449, 6.618, 10.502], [2.756, 3.814, 5.506], [6.211, 10.37, 6.111], [7.611, 2.212, 9.875], [10.495, 1.789, 7.745], [9.468, 9.701, 8.264], [2.093, 6.323, 6.101], [4.251, 1.66, 5.972], [5.715, 8.838, 10.54], [1.247, 3.932, 11.586], [7.11, 6.76, 9.676], [6.706, 8.83, 6.43], [8.045, 3.649, 6.126], [5.045, 7.924, 14.832], [7.174, 0.972, 12.161], [3.29, 5.213, 6.089], [9.513, 8.919, 15.961], [1.407, 1.578, 12.801], [4.7, 6.661, 9.246], [5.568, 1.277, 12.134], [5.616, 4.019, 9.239], [9.138, 0.102, 10.639], [8.148, 6.37, 12.084], [1.117, 7.121, 7.139], [8.349, 1.424, 11.096], [1.428, 1.684, 5.545], [7.371, 4.934, 5.298], [9.78, 4.975, 8.391], [1.314, 5.515, 11.962], [6.162, 5.963, 5.787], [6.855, 2.518, 6.15], [9.676, 9.382, 6.693], [8.59, 4.231, 7.566], [10.389, 1.69, 6.113], [5.898, 7.794, 9.357], [3.717, 4.89, 7.619], [0.492, 8.458, 6.448], [10.287, 8.317, 14.638], [9.254, 5.344, 9.879], [6.038, 2.476, 9.478], [8.97, 5.871, 13.366], [3.526, 9.145, 23.73], [2.106, 6.83, 16.503], [4.774, 10.424, 17.938], [0.726, 5.782, 17.622], [1.776, 2.744, 23.3], [1.777, 7.993, 23.297], [8.078, 3.261, 16.845], [7.028, 6.704, 23.666], [0.045, 0.488, 20.044], [3.526, 5.329, 22.199], [5.277, 7.992, 23.298], [7.114, 0.587, 19.953], [4.236, 1.514, 15.981], [3.512, 5.519, 20.023], [6.967, 5.527, 20.047], [0.03, 0.08, 22.199], [6.398, 7.334, 15.492], [2.726, 4.497, 17.373], [0.024, 3.895, 23.723], [5.275, 9.46, 21.91], [3.194, 1.976, 14.306], [5.162, 1.186, 19.458], [4.531, 3.43, 16.987], [8.038, 7.51, 16.535], [6.039, 0.453, 16.401], [6.333, 3.712, 15.755], [0.027, 6.705, 23.666], [3.528, 1.455, 23.672], [1.777, 4.209, 21.908], [3.112, 10.086, 16.682], [1.847, 1.293, 19.551], [8.779, 9.464, 21.906], [1.779, 1.482, 21.718], [8.78, 6.734, 21.712], [8.776, 2.742, 23.293], [0.028, 9.147, 23.724], [8.836, 1.506, 19.571], [7.024, 3.893, 23.719], [5.273, 1.48, 21.712], [7.028, 1.454, 23.663], [8.774, 5.642, 19.047], [1.691, 4.831, 19.204], [5.276, 6.732, 21.714], [5.258, 5.082, 18.061], [5.275, 2.743, 23.293], [8.776, 4.212, 21.905], [8.782, 1.484, 21.71], [0.026, 5.328, 22.198], [1.779, 6.731, 21.715], [7.027, 0.077, 22.197], [8.232, 5.339, 17.086], [3.527, 3.896, 23.726], [1.73, 2.582, 15.589], [7.026, 5.329, 22.198], [3.527, 0.078, 22.203], [9.371, 1.121, 17.61], [4.794, 9.41, 15.542], [8.47, 7.464, 18.456], [3.803, 2.538, 18.818], [7.399, 9.575, 16.792], [1.78, 9.457, 21.906], [8.778, 7.995, 23.294], [6.203, 2.129, 17.767], [3.526, 6.704, 23.67], [0.027, 1.454, 23.67], [5.274, 4.21, 21.903], [5.28, 7.672, 18.914], [7.027, 9.145, 23.723], [10.132, 3.368, 16.522], [8.448, 3.383, 18.887], [1.005, 3.028, 19.187], [9.178, 7.074, 14.522], [3.873, 3.844, 14.972], [6.955, 3.702, 12.217], [3.4, 5.436, 14.224], [1.222, 4.187, 16.243], [2.694, 8.406, 17.529], [1.223, 7.954, 15.208], [1.748, 5.357, 15.095], [6.295, 4.033, 13.767], [3.482, 0.246, 20.124], [0.788, 0.274, 13.897], [3.863, 6.831, 15.332], [8.072, 4.795, 14.209], [1.652, 0.749, 17.566], [5.197, 2.32, 13.426], [10.485, 5.408, 20.07], [0.422, 1.706, 16.563], [10.463, 9.314, 13.41], [8.844, 0.101, 16.192], [10.244, 0.767, 15.229], [4.503, 8.919, 11.798], [5.25, 6.104, 19.542], [1.211, 6.552, 10.722], [7.676, 1.416, 15.669]]}, "structure_after_r2SCAN": {"cell_angstrom": [10.5, 10.5, 29.0], "elements": "O O O O O O O O O Si O O Si Si O Si Si Si O O O O O O O Si O O O O O Si O O O O O O O O O O Si Si Si O Si O O O Si O O O Si Si O O Si Si Si O Si O Si Si O O Si O Si Si O Hf O O Hf Hf Hf O O Hf Hf O O O O Hf O O O O Hf Hf Hf Hf Hf O O O O Hf Hf O O O Hf O Hf O O O Hf Hf O O Hf O O Hf O Hf O O O Hf Hf O O O O O O Hf O O O O O O O O O O O O Al Al O O O W O Al O O O O O Al O Al O Al W O O", "tags": "01101110110101000101001000100111001000011100110111111101000100000100111121112212122111121122111111222112222212221121222222121221111122122212111111111111111111111111111", "positions_angstrom": [[2.528, 2.356, 7.813], [4.986, 8.174, 13.172], [9.586, 2.356, 11.756], [9.384, 2.866, 5.54], [2.756, 5.74, 12.55], [10.535, 5.7, 12.922], [0.898, 9.279, 9.996], [5.701, 1.542, 8.198], [5.176, 2.018, 10.712], [1.893, 7.977, 9.996], [9.777, 0.232, 5.809], [3.115, 8.463, 10.885], [1.121, 2.605, 8.586], [0.686, 2.54, 11.507], [4.651, 5.591, 5.27], [5.046, 5.304, 8.424], [5.757, 1.38, 6.585], [9.812, 9.432, 9.803], [10.267, 6.33, 7.625], [2.43, 0.317, 14.711], [6.161, 8.542, 7.927], [0.676, 4.146, 8.43], [5.287, 5.536, 13.294], [8.3, 8.687, 6.258], [2.06, 7.514, 8.411], [2.782, 2.344, 6.194], [4.549, 0.182, 12.43], [6.246, 7.569, 5.484], [6.214, 5.723, 7.392], [9.226, 8.055, 10.375], [1.145, 1.964, 10.073], [8.476, 6.654, 10.477], [2.756, 3.814, 5.506], [6.211, 10.37, 6.111], [7.638, 2.246, 9.848], [10.495, 1.789, 7.745], [9.468, 9.701, 8.264], [2.093, 6.323, 6.101], [4.251, 1.66, 5.972], [5.749, 8.881, 10.497], [1.187, 4.046, 11.449], [7.141, 6.787, 9.65], [6.706, 8.83, 6.43], [8.045, 3.649, 6.126], [5.102, 8.108, 14.734], [7.197, 1.044, 12.147], [3.29, 5.213, 6.089], [9.55, 9.153, 15.753], [1.48, 1.769, 12.77], [4.719, 6.655, 9.267], [5.592, 1.34, 12.098], [5.64, 4.034, 9.229], [9.147, 0.139, 10.631], [8.174, 6.419, 12.061], [1.117, 7.121, 7.139], [8.374, 1.469, 11.072], [1.428, 1.684, 5.545], [7.371, 4.934, 5.298], [9.78, 4.975, 8.391], [1.318, 5.597, 11.896], [6.162, 5.963, 5.787], [6.855, 2.518, 6.15], [9.676, 9.382, 6.693], [8.59, 4.231, 7.566], [10.389, 1.69, 6.113], [5.911, 7.796, 9.346], [3.717, 4.89, 7.619], [0.492, 8.458, 6.448], [10.329, 8.479, 14.476], [9.272, 5.363, 9.882], [6.065, 2.498, 9.445], [9.014, 5.955, 13.334], [3.683, 9.498, 23.558], [2.178, 7.016, 16.371], [4.904, 10.651, 17.806], [0.748, 5.907, 17.456], [1.934, 3.098, 23.128], [1.935, 8.346, 23.126], [8.15, 3.544, 16.651], [7.186, 7.057, 23.494], [0.19, 0.81, 19.896], [3.683, 5.682, 22.027], [5.434, 8.346, 23.126], [7.254, 0.87, 19.809], [4.304, 1.725, 15.876], [3.678, 5.83, 19.859], [7.155, 5.848, 19.875], [0.188, 0.433, 22.027], [6.454, 7.525, 15.389], [2.881, 4.867, 17.251], [0.182, 4.248, 23.551], [5.433, 9.813, 21.738], [3.225, 2.177, 14.223], [5.309, 1.443, 19.283], [4.586, 3.664, 16.84], [8.106, 7.769, 16.393], [6.125, 0.697, 16.232], [6.352, 3.927, 15.642], [0.185, 7.059, 23.494], [3.686, 1.808, 23.5], [1.935, 4.562, 21.736], [3.222, 10.282, 16.601], [1.998, 1.584, 19.386], [8.937, 9.817, 21.734], [1.936, 1.835, 21.546], [8.938, 7.088, 21.54], [8.934, 3.096, 23.121], [0.185, 9.5, 23.552], [8.971, 1.782, 19.394], [7.182, 4.246, 23.547], [5.431, 1.834, 21.54], [7.186, 1.807, 23.491], [8.97, 5.897, 18.828], [1.847, 5.101, 19.082], [5.434, 7.085, 21.542], [5.432, 5.261, 17.942], [5.433, 3.096, 23.121], [8.934, 4.565, 21.733], [8.94, 1.837, 21.538], [0.184, 5.682, 22.026], [1.937, 7.084, 21.543], [7.185, 0.43, 22.025], [8.303, 5.606, 16.907], [3.684, 4.249, 23.554], [1.866, 2.822, 15.602], [7.183, 5.682, 22.026], [3.684, 0.431, 22.032], [9.482, 1.314, 17.469], [4.87, 9.606, 15.419], [8.667, 7.72, 18.285], [3.893, 2.784, 18.662], [7.478, 9.827, 16.65], [1.937, 9.81, 21.734], [8.936, 8.349, 23.122], [6.308, 2.364, 17.619], [3.684, 7.057, 23.498], [0.185, 1.807, 23.498], [5.432, 4.563, 21.732], [5.481, 7.886, 18.622], [7.185, 9.498, 23.551], [10.19, 3.569, 16.346], [8.583, 3.648, 18.697], [1.147, 3.317, 18.968], [9.217, 7.23, 14.418], [3.962, 4.039, 14.815], [7.016, 3.817, 12.134], [3.462, 5.622, 14.093], [1.26, 4.434, 16.172], [2.764, 8.592, 17.394], [1.248, 8.102, 15.073], [1.835, 5.538, 14.978], [6.306, 4.172, 13.649], [3.622, 0.534, 19.966], [0.88, 0.419, 13.811], [3.924, 7.011, 15.218], [8.131, 4.861, 14.174], [1.749, 0.946, 17.459], [5.24, 2.429, 13.355], [10.658, 5.722, 19.915], [0.514, 1.914, 16.455], [10.542, 9.491, 13.264], [8.926, 0.34, 16.032], [10.349, 0.988, 15.105], [4.524, 9.013, 11.714], [5.43, 6.36, 19.352], [1.18, 6.67, 10.71], [7.77, 1.662, 15.509]]}, "run_times": ["melt and quench of 2 cells with the learned potential PET-MAD, 64 runs (167 atoms): 2,477 to 5,431 s each on 4 vCPUs (AMD EPYC, Intel Xeon).", "r²SCAN relaxation, 128 runs (167 atoms): 90 to 1,024 s each on 16 vCPUs (AMD EPYC, Intel Xeon).", "HSE06 single point, 4 runs (167 atoms): 403 to 511 s each on 16 vCPUs (AMD EPYC)."]}